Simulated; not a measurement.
{"formula": "Cu2B2SeS3", "space_group": "C2", "property": "point defect", "of": {"defect": "interstitial H"}, "method": {"name": "r²SCAN supercell at one k-point, searched from several starting structures in PBEsol, corrected for its size, and set against HSE06's band edges", "program": "VASP 6.6.1, with our DFT code for the band edges and the permittivity, and pydefect 0.10.1 for the correction", "known_error": "Hydrogen's levels were 0.07 eV from measured ones on average in eight semiconductors; formation energies were 0.5 eV off for Schottky and Frenkel pairs, nearly all in halides, and a like calculation of neutral oxygen vacancies was 0.8 eV off."}, "notes": ["Charges from +1 to −1 were calculated, in a supercell of 64 atoms whose images lie 10.2 Å apart. There, at one mean-value k-point, away from Γ, VASP relaxed 14 defect structures with PBEsol, and then, with r²SCAN, the best at each charge that the defect held. A relaxation stops, often at its first step in the second functional, once it is predicted to gain under 4 meV more in the first or 8 meV in the second, and that gain is counted. One that runs out of steps may have up to 50 meV left. The size correction (after Kumagai and Oba) uses a static permittivity of 9.2 to 9.5 by axis.", "H₂ is taken as no richer than at 1000 K and 1 bar, and all else is at 0 K. Steam and hydrogen's other gaseous compounds are counted only as solids at 0 K, so in a crystal that hydrogen reduces easily the true formation energy is higher.", "Only its likeliest places were calculated, so a lower one may have been missed. Only the nearest neighbours are listed, so longer bonds may be left out. HSE06 often makes so wide a gap too narrow, by a few tenths of an eV or, in the widest, by over 2 eV, so levels may lie further from one edge or both than is given, and one just inside the true gap may be missed. The edges' error also passes into the formation energies of charged states, and of those with a shallow or localised carrier.", "The remaining notes are on the crystal's structure and ground state.", "r²SCAN puts Cu's and Ag's filled d levels too high, so such a compound's gap is typically 0.6 to 1.1 eV too narrow, and can close."], "caution": "Some of these results are doubtful; see the notes after them.", "values": {"host_band_gap_eV": 2.57, "stable_charges": [1, -1], "transition_levels": [{"charges": "+1/-1", "above_valence_band_eV": 0.91, "below_conduction_band_eV": 1.66}], "formation_energy_with_fermi_level_at_valence_band_top_eV": {"+1": 1.33, "-1": 3.15}, "formation_energy_with_fermi_level_in_mid_gap_eV": 1.87, "growth_for_these_energies": {"favours_the_defect": "most", "chemical_potentials_from_elements_at_0_K_eV": {"H": -0.71}, "in_equilibrium_with": ["H₂ gas at 1000 K and 1 bar"]}}, "structure": {"cell": {"a": 10.436, "b": 5.014, "c": 5.116, "beta": 118.37}, "sites": [["Cu", "4c", 0.1335, 0, 0.8728], ["B", "4c", 0.1283, 0.5226, 0.3879], ["Se", "2a", 0, 0.3104, 0], ["S", "2b", 0, 0.7168, 0.5], ["S", "4c", 0.2499, 0.7674, 0.3059]], "relaxed_in": "r²SCAN", "starting_structure": "a calculated one from the Open Quantum Materials Database"}, "ground_state": {"method": "r²SCAN", "program": "our DFT code", "energy_above_hull_meV_per_atom": 21, "magnetic_order": "none"}, "notes_on_the_results": {"notes": ["Aligned by the mean electrostatic potential, HSE06's valence-band top lies 0.67 eV below r²SCAN's, and its conduction-band bottom 0.08 eV above r²SCAN's, whose gap is 1.82 eV with the supercell's settings. Unless it is said below, a deep level stays put while those edges move, so its depth changes by that edge's shift.", "The level (+1/−1) takes more than one electron at once (negative U), and there the charge 0 lies 0.60 eV higher with its hole self-trapped (and its self-interaction taken out).", "At a charge of +1, it has 1 S at 1.37 Å. At a charge of −1, it has 1 B at 1.18 Å, and one B atom has moved 0.9 Å towards it.", "These further numbers aren't settled. The distortion that traps the hole costs 0.24 eV, so that its light would peak at 2.01 eV.", "With the Fermi level at the valence-band top, the formation energy is 2.84 eV at a charge of 0. By these runs that charge is never stable."]}, "run_times": {"this_property": ["Our DFT code, r²SCAN single point (8 atoms, 75 k-points): 9 s on 4 vCPUs (AMD EPYC).", "Our DFT code, HSE06 single point with band energies (8 atoms, 75 k-points, bands at 3 k-points): 45 s on 16 vCPUs (AMD EPYC).", "Our DFT code, r²SCAN single point with band energies (8 atoms, 180 k-points, bands at 4 k-points): 15 s on 4 vCPUs (AMD EPYC).", "Our DFT code, r²SCAN DFPT Γ-point phonons, permittivity and Born charges with their ground state (8 atoms, 128 k-points, further k-points of its own for the field's response): 28 s on 16 vCPUs (AMD EPYC).", "pydefect, finite-size charge corrections, 17 runs: 2 to 3 s each on 4 vCPUs (AMD EPYC), summing to 45 s.", "Its runs, timed or not, include those on the perfect crystal, and any on an element, but not those behind its hull of competing phases."]}}